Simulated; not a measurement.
{"layers_of": "OH", "formula": "HO", "series": "Only the coverage changes.", "face": "NiSi(010)", "about": "Part of a network of reactions for the thermal atomic layer deposition of NiSi on itself. The slab was cut from the crystal at rev-vdW-DF2's lattice (a = 5.156, b = 3.364, c = 5.600 Å), and is 6.7 Å thick, with its lowest 40% of atoms held and Ni and Si outermost. In rev-vdW-DF2 its surface energy is 16% above that of the lowest face that was tried, (111), at chemical potentials midway between those of the film's equilibria with its two neighbouring solids. In rev-vdW-DF2's tests of this slab with Cl, CO and an adatom, a finer k-mesh than the energies' moved an energy of adsorption by up to 0.01 eV (0.9%), a wider cell (where the site was the same) by 0.05 eV (3.9%), and more held layers by 0.03 eV (2.3%), where the percentages are of those energies' mean size. Large adsorbates in the wide cell also shift the top atoms sideways, by up to 0.5 Å, which those tests don't cover. ", "method": "Plane-wave PAW DFT in our DFT code. rev-vdW-DF2 made the structures and vibrations, from starts that learned potentials proposed, and r²SCAN+rVV10, optB88-vdW and RPBE are single points on those structures. optB88-vdW is close kin to rev-vdW-DF2, so their agreement shows little. RPBE has no dispersion, so it binds large fragments too weakly, to the slab and to each other. A star marks what is adsorbed. Energies are electronic, with no zero-point energy unless they say so. PET-MAD ran with D3 dispersion. The slab is Ni40Si40, with its lowest 32 atoms held, in a cell of 1.16 nm² by 22.5 Å, with a dipole correction. Its k-mesh is 2×2 shifted for structures and 3×3 shifted for energies, which are extrapolated from a Gaussian smearing of 0.2 eV. Each energy had a search for lower electronic states. rev-vdW-DF2's also tested for a magnet, and the other methods have spin only where it found one. Each layer is the lowest that was found with every copy whole and touching the slab, and with no atom of the slab over about 1.8 Å from its site. It has to repeat with the cell, so an order that doesn't fit is missed. Copies may not come within bonding distance, of about 1.25 single bonds, except by metal, Si or B atoms, or as bare P. Nothing here tests a layer against breaking up, or against a compound of the film.", "known_errors": ["Against 9 binding energies of H, O and small molecules on Ru, Rh and Ir, derived from measurements, the mean absolute error was 0.33 eV (29% of the mean size) in rev-vdW-DF2, 0.49 (43%) in r²SCAN+rVV10, 0.33 (29%) in optB88-vdW and 0.29 (25%) in RPBE. In rev-vdW-DF2, all of them were too strong. RPBE's error is mostly that of NH₃ and two alkanes, which it binds too weakly or not at all. In rev-vdW-DF2, 7 differences between them of over 0.2 eV (0.61 on average) were 25% off, and 100% had the right sign. So rev-vdW-DF2 missed our pass mark (0.2 eV and 25%, with differences under 50% off and 85% right in sign). Trends between faces are barely tested. No measured case had a halogen, a precursor or a large ligand, or was on Mo or a compound.", "Against the 7 densest layers seen in vacuum on Ru and Rh, the mean absolute error was 0.10 of a layer (17% of the mean size) in rev-vdW-DF2, 0.14 (23%) in r²SCAN+rVV10, 0.10 (17%) in optB88-vdW and 0.08 (14%) in RPBE. Ours end where one more molecule binds by under 30 kT, partly at assumed temperatures, and Cl's and Br's were 56% and 31% too dense in rev-vdW-DF2, though slow sticking may limit the measured ones. Against 2 measured falls of binding with coverage on Ru, the mean absolute error was 0.18 eV (41% of the mean size) in rev-vdW-DF2, 0.15 (34%) in r²SCAN+rVV10, 0.18 (40%) in optB88-vdW and 0.07 (16%) in RPBE. So rev-vdW-DF2 met our pass mark (20% in the layers, and 0.2 eV and 50% in the falls). No measured case was of a large ligand, or on Mo or a compound.", "For 42 random fragments and faces, a search twice as long from another seed differed by 0.010 eV a copy on average over 216 counts (4% of their mean change with coverage), and 0.24 at worst, where no atom of the slab had moved by over 0.8 Å. Where one had, it was 0.037 eV a copy on average over 69 counts (11% of their mean change with coverage), and 0.23 at worst.", "In 54 random cases with no spin in the narrower cells, VASP's r²SCAN+rVV10 gave the changes in a copy's mean energy with coverage within 0.011 eV of this program's on average (2.4% of their mean size), and 0.05 eV at worst."], "search": "At each count the learned potential PET-MAD began 64 to 96 relaxations, of ordered and random arrangements and of changes to the lowest. Another learned potential also ranked the lowest, with short anneals. DFT relaxed up to 4 of each count, and a lower one may exist.", "reaction": "H2O(g) → OH* + 0.5 H2(g)", "how_to_read": "A further copy's energy is the mean for those added since the row before. Structures have z from the clean slab's highest atom. Distances between copies leave out H. Only the last listed copy vibrates, with everything else still, and it needn't be a typical one.", "clean_face_in_rev-vdW-DF2": {"sides_Å": [[11.2, 0.0], [-5.6, 10.31]], "repeats_of_its_smallest_cell": 4, "work_function_eV": 5.01, "highest_atoms_Å": "Si 0.46 4.22 -1.63; Si 6.07 4.22 -1.63; Si 0.46 9.38 -1.63; Si 6.07 9.37 -1.63; Si 2.33 1.64 -1.63; Si 7.93 1.64 -1.63; Si 2.33 6.80 -1.62; Si -3.27 6.80 -1.63; Ni 4.52 2.54 -1.64; Ni -1.08 2.54 -1.64; Ni 4.52 7.70 -1.64; Ni -1.08 7.70 -1.64; Ni 3.88 5.13 -1.64; Ni -1.72 5.12 -1.64; Ni 3.88 10.28 -1.64; Ni -1.72 10.28 -1.65; Si 5.20 0.91 -0.01; Si -0.39 0.91 -0.01; Si 5.21 6.07 -0.01; Si -0.39 6.07 -0.01; Si 3.19 3.49 0.00; Si 8.79 3.49 0.00; Si 3.19 8.65 0.00; Si -2.41 8.65 0.00; Ni 1.06 2.65 -0.09; Ni 6.66 2.65 -0.09; Ni 1.06 7.81 -0.09; Ni 6.66 7.81 -0.09; Ni 1.74 0.07 -0.09; Ni 7.34 0.07 -0.09; Ni 1.74 5.23 -0.09; Ni 7.34 5.23 -0.09"}, "layers": [{"copies": 1, "per_nm²": 0.9, "each_further_copy_eV": {"rev-vdW-DF2": -1.2, "r²SCAN+rVV10": -1.39, "optB88-vdW": -1.26, "RPBE": -0.85, "range": "0.54 eV, 46% of their mean size (0.19 eV without RPBE)", "signs": "agree"}, "in_rev-vdW-DF2": {"copies_by_their_bonds": {"O to 1 Si": 1}, "bonds_to_the_slab_Å": {"O–Si": "1.68"}, "mean_bader_charge_e": -0.82, "work_function_eV": 4.79, "largest_move_of_a_slab_atom_Å": 0.12, "the_last_copy's_wavenumbers_cm-1": "128 142 231 619 803 3678", "structure_Å": "O 4.54 0.65 1.56; H 5.13 0.75 2.32"}}, {"copies": 4, "per_nm²": 3.5, "each_further_copy_eV": {"rev-vdW-DF2": -1.36, "r²SCAN+rVV10": -1.57, "optB88-vdW": -1.41, "RPBE": -0.95, "range": "0.62 eV, 47% of their mean size (0.21 eV without RPBE)", "signs": "agree"}, "mean_of_all_copies_eV": {"rev-vdW-DF2": -1.32, "r²SCAN+rVV10": -1.52, "optB88-vdW": -1.37, "RPBE": -0.93}, "in_rev-vdW-DF2": {"copies_by_their_bonds": {"O to 1 Si": 4}, "bonds_to_the_slab_Å": {"O–Si": "1.65 to 1.69"}, "to_the_nearest_other_copy_Å": "2.70 to 2.75", "mean_bader_charge_e": -0.81, "work_function_eV": 5.1, "largest_move_of_a_slab_atom_Å": 0.2, "the_last_copy's_wavenumbers_cm-1": "153 208 267 593 820 3597", "structure_Å": "O 4.70 5.96 1.64; H 4.39 5.06 1.92; O 3.67 3.41 1.64; H 4.02 2.52 1.92; O 4.72 0.92 1.63; H 4.37 0.04 1.90; O -1.83 8.69 1.62; H -1.24 7.95 1.85"}}, {"copies": 6, "per_nm²": 5.2, "each_further_copy_eV": {"rev-vdW-DF2": -1.39, "r²SCAN+rVV10": -1.6, "optB88-vdW": -1.45, "RPBE": -0.97, "range": "0.63 eV, 47% of their mean size (0.21 eV without RPBE)", "signs": "agree"}, "mean_of_all_copies_eV": {"rev-vdW-DF2": -1.34, "r²SCAN+rVV10": -1.55, "optB88-vdW": -1.4, "RPBE": -0.94}, "in_rev-vdW-DF2": {"copies_by_their_bonds": {"O to 1 Si": 6}, "bonds_to_the_slab_Å": {"O–Si": "1.65 to 1.69"}, "to_the_nearest_other_copy_Å": "2.69 to 2.76", "mean_bader_charge_e": -0.81, "work_function_eV": 5.07, "largest_move_of_a_slab_atom_Å": 0.23, "the_last_copy's_wavenumbers_cm-1": "183 254 630 669 1003 3299", "structure_Å": "O -0.95 6.14 1.60; H -1.25 5.25 1.91; O -1.78 3.55 1.58; H -1.21 2.81 1.84; O 4.60 6.03 1.60; H 4.34 5.12 1.90; O 3.68 3.42 1.60; H 4.02 2.54 1.90; O 4.70 0.89 1.61; H 4.38 0.01 1.91; O -1.88 8.67 1.62; H -1.57 7.78 1.93"}}, {"copies": 8, "per_nm²": 6.9, "each_further_copy_eV": {"rev-vdW-DF2": -1.52, "r²SCAN+rVV10": -1.72, "optB88-vdW": -1.58, "RPBE": -1.08, "range": "0.64 eV, 43% of their mean size (0.20 eV without RPBE)", "signs": "agree"}, "mean_of_all_copies_eV": {"rev-vdW-DF2": -1.39, "r²SCAN+rVV10": -1.59, "optB88-vdW": -1.44, "RPBE": -0.98}, "in_rev-vdW-DF2": {"copies_by_their_bonds": {"O to 1 Si": 8}, "bonds_to_the_slab_Å": {"O–Si": "1.68"}, "to_the_nearest_other_copy_Å": "2.72", "mean_bader_charge_e": -0.8, "work_function_eV": 5.0, "largest_move_of_a_slab_atom_Å": 0.2, "the_last_copy's_wavenumbers_cm-1": "177 250 624 645 995 3329", "structure_Å": "O -0.97 6.10 1.58; H -1.25 5.21 1.91; O 3.77 8.68 1.59; H 4.05 7.79 1.91; O -1.84 3.53 1.59; H -1.55 2.64 1.91; O 4.63 6.11 1.58; H 4.36 5.21 1.91; O 3.77 3.53 1.59; H 4.05 2.64 1.91; O 4.64 0.95 1.58; H 4.36 0.06 1.91; O -1.83 8.68 1.59; H -1.55 7.79 1.91; O 10.24 0.95 1.58; H 9.96 0.06 1.91"}}, {"copies": 9, "per_nm²": 7.8, "each_further_copy_eV": {"rev-vdW-DF2": 0.09, "r²SCAN+rVV10": 0.04, "optB88-vdW": 0.01, "RPBE": 0.57, "range": "0.56 eV, 315% of their mean size (0.08 eV without RPBE)", "signs": "too near zero to tell"}, "mean_of_all_copies_eV": {"rev-vdW-DF2": -1.22, "r²SCAN+rVV10": -1.41, "optB88-vdW": -1.28, "RPBE": -0.8}, "in_rev-vdW-DF2": {"copies_by_their_bonds": {"O to 1 Si": 8, "O to 2 Ni": 1}, "bonds_to_the_slab_Å": {"O–Ni": "1.98 to 2.01", "O–Si": "1.67 to 1.69"}, "to_the_nearest_other_copy_Å": "2.68 to 2.90", "mean_bader_charge_e": -0.77, "work_function_eV": 4.9, "largest_move_of_a_slab_atom_Å": 0.22, "the_last_copy_is_bonded": "O to 1 Si", "the_last_copy's_wavenumbers_cm-1": "206 265 616 729 1046 3243", "structure_Å": "O 7.44 6.59 1.33; H 6.71 6.42 1.97; O 10.24 0.96 1.60; H 9.95 0.07 1.92; O 3.76 8.69 1.60; H 4.00 7.80 1.94; O 9.36 3.54 1.60; H 9.65 2.65 1.92; O -0.86 6.12 1.61; H -1.23 5.26 1.93; O 3.75 3.53 1.58; H 4.06 2.64 1.90; O -1.76 8.72 1.56; H -1.57 7.81 1.90; O 4.65 0.98 1.58; H 4.39 0.08 1.92; O 4.60 6.07 1.60; H 4.30 5.17 1.90"}}, {"copies": 10, "per_nm²": 8.7, "mean_of_all_copies_eV": {"rev-vdW-DF2": -1.18, "r²SCAN+rVV10": -1.36, "optB88-vdW": -1.24, "RPBE": -0.75}, "in_rev-vdW-DF2": {"copies_by_their_bonds": {"O to 1 Si": 8, "O to 1 Ni and 1 Si": 2}, "bonds_to_the_slab_Å": {"O–Ni": "1.95 to 2.09", "O–Si": "1.68 to 1.72"}, "to_the_nearest_other_copy_Å": "2.51 to 2.72", "mean_bader_charge_e": -0.79, "work_function_eV": 4.7, "largest_move_of_a_slab_atom_Å": 1.08, "the_last_copy_is_bonded": "O to 1 Si", "the_last_copy's_wavenumbers_cm-1": "181 276 612 660 1014 3309", "structure_Å": "O 8.08 -0.05 1.84; H 8.52 0.80 2.06; O 10.55 1.26 1.70; H 10.88 0.52 2.26; O 4.52 6.11 1.53; H 4.32 5.19 1.85; O -0.91 6.13 1.56; H -1.28 5.26 1.86; O 2.52 7.84 1.17; H 3.08 7.02 1.33; O 4.84 8.92 1.78; H 4.89 8.02 2.15; O -1.88 3.62 1.62; H -1.31 2.86 1.90; O -1.82 8.70 1.59; H -1.50 7.81 1.89; O 4.52 1.02 1.60; H 4.29 0.11 1.93; O 3.74 3.58 1.59; H 4.00 2.69 1.93"}}, {"copies": 11, "per_nm²": 9.5, "mean_of_all_copies_eV": {"rev-vdW-DF2": -1.07, "r²SCAN+rVV10": -1.24, "optB88-vdW": -1.13, "RPBE": -0.63}, "in_rev-vdW-DF2": {"copies_by_their_bonds": {"O to 1 Si": 8, "O to 1 Ni and 1 Si": 2, "O to 2 Ni": 1}, "bonds_to_the_slab_Å": {"O–Ni": "1.96 to 2.14", "O–Si": "1.68 to 1.72"}, "to_the_nearest_other_copy_Å": "2.50 to 2.65", "mean_bader_charge_e": -0.77, "work_function_eV": 4.75, "largest_move_of_a_slab_atom_Å": 1.04, "the_last_copy_is_bonded": "O to 1 Ni and 1 Si", "the_last_copy's_wavenumbers_cm-1": "250 294 573 665 810 3579", "structure_Å": "O -1.06 6.11 1.57; H -2.08 6.25 1.60; O 7.61 6.50 1.42; H 6.97 6.33 2.14; O 4.96 8.82 1.61; H 5.31 9.56 2.14; O 3.66 3.53 1.56; H 3.99 2.64 1.87; O 4.50 5.99 1.54; H 4.25 5.05 1.81; O 4.61 1.08 1.59; H 4.36 0.18 1.94; O -1.71 8.85 1.60; H -1.27 8.03 1.92; O 2.61 7.81 1.15; H 3.16 7.01 1.39; O -1.82 3.51 1.58; H -1.40 4.36 1.86; O -0.63 1.21 1.66; H -0.96 2.15 1.84; O 8.18 -0.10 1.83; H 8.66 0.72 2.06"}}, {"copies": 12, "per_nm²": 10.4, "mean_of_all_copies_eV": {"rev-vdW-DF2": -1.04, "r²SCAN+rVV10": -1.2, "optB88-vdW": -1.11, "RPBE": -0.59}, "in_rev-vdW-DF2": {"copies_by_their_bonds": {"O to 1 Si": 8, "O to 1 Ni and 1 Si": 4}, "bonds_to_the_slab_Å": {"O–Ni": "1.95 to 2.14", "O–Si": "1.67 to 1.75"}, "to_the_nearest_other_copy_Å": "2.57 to 2.71", "mean_bader_charge_e": -0.79, "work_function_eV": 4.2, "largest_move_of_a_slab_atom_Å": 1.15, "the_last_copy_is_bonded": "O to 1 Si", "the_last_copy's_wavenumbers_cm-1": "216 290 565 784 1043 3194", "structure_Å": "O 10.66 1.29 1.71; H 10.81 0.49 2.26; O -0.48 6.47 1.69; H -0.48 5.65 2.23; O 4.59 0.99 1.59; H 4.24 0.10 1.86; O 10.24 3.89 1.98; H 10.58 2.96 2.05; O 4.74 9.00 1.87; H 4.86 8.07 2.15; O 2.47 7.94 1.21; H 3.00 7.11 1.38; O 7.96 2.79 1.26; H 8.29 1.90 1.55; O 9.33 8.74 1.60; H 9.81 7.91 1.88; O 3.78 3.58 1.57; H 4.05 2.69 1.90; O 2.49 10.45 1.74; H 1.92 10.07 2.44; O 8.06 5.32 1.80; H 7.53 4.96 2.54; O 4.42 6.18 1.56; H 4.23 5.25 1.86"}}, {"copies": 14, "per_nm²": 12.1, "mean_of_all_copies_eV": {"rev-vdW-DF2": -0.93, "r²SCAN+rVV10": -1.08, "optB88-vdW": -1.01, "RPBE": -0.47}, "in_rev-vdW-DF2": {"copies_by_their_bonds": {"O to 1 Si": 8, "O to 1 Ni and 1 Si": 6}, "bonds_to_the_slab_Å": {"O–Ni": "1.95 to 2.15", "O–Si": "1.67 to 1.75"}, "to_the_nearest_other_copy_Å": "2.51 to 2.62", "mean_bader_charge_e": -0.78, "work_function_eV": 4.07, "largest_move_of_a_slab_atom_Å": 1.13, "the_last_copy_is_bonded": "O to 1 Si", "the_last_copy's_wavenumbers_cm-1": "217 288 556 699 943 3409", "structure_Å": "O -3.19 10.38 1.83; H -2.75 11.24 1.98; O 8.06 5.35 1.76; H 7.53 5.00 2.50; O 7.96 2.82 1.25; H 8.29 1.94 1.55; O 2.49 7.94 1.19; H 3.02 7.11 1.35; O -0.98 3.93 1.99; H -0.66 2.99 2.08; O -0.89 9.05 1.92; H -0.62 8.10 2.01; O 2.48 10.42 1.72; H 1.90 9.99 2.37; O -0.48 6.45 1.68; H -0.45 5.62 2.21; O 10.57 1.34 1.72; H 10.81 0.55 2.25; O 4.78 9.00 1.81; H 4.86 8.08 2.14; O -3.21 7.94 1.23; H -2.91 7.05 1.55; O 4.44 6.19 1.54; H 4.19 5.25 1.82; O 3.72 3.67 1.60; H 4.26 2.90 1.89; O 4.92 1.33 1.69; H 5.07 0.50 2.20"}}, {"copies": 16, "per_nm²": 13.9, "mean_of_all_copies_eV": {"rev-vdW-DF2": -0.85, "r²SCAN+rVV10": -1.0, "optB88-vdW": -0.94, "RPBE": -0.37}, "in_rev-vdW-DF2": {"copies_by_their_bonds": {"O to 1 Si": 8, "O to 1 Ni and 1 Si": 8}, "bonds_to_the_slab_Å": {"O–Ni": "1.97 to 2.14", "O–Si": "1.68 to 1.75"}, "to_the_nearest_other_copy_Å": "2.56 to 2.62", "mean_bader_charge_e": -0.78, "work_function_eV": 3.8, "largest_move_of_a_slab_atom_Å": 1.08, "the_last_copy_is_bonded": "O to 1 Ni and 1 Si", "the_last_copy's_wavenumbers_cm-1": "257 307 495 550 854 3623", "structure_Å": "O 10.64 1.35 1.71; H 10.58 0.51 2.22; O -0.56 6.51 1.72; H -0.62 5.67 2.22; O 5.04 1.35 1.72; H 4.98 0.51 2.22; O 5.03 6.51 1.71; H 4.98 5.66 2.22; O 10.25 3.93 1.95; H 10.53 2.99 2.07; O -0.96 9.09 1.96; H -0.67 8.14 2.07; O 4.65 3.93 1.95; H 4.93 2.99 2.07; O 4.65 9.09 1.95; H 4.93 8.14 2.07; O 2.37 7.99 1.22; H 2.66 7.08 1.51; O 7.97 2.83 1.22; H 8.26 1.93 1.51; O 7.97 7.99 1.22; H 8.26 7.08 1.51; O 2.37 2.83 1.22; H 2.66 1.92 1.51; O 2.46 10.50 1.69; H 1.85 10.13 2.36; O 8.06 5.34 1.70; H 7.45 4.97 2.36; O -3.14 10.50 1.69; H -3.75 10.13 2.36; O 2.46 5.34 1.69; H 1.85 4.97 2.36"}}], "denser_layers": "With 17 copies PET-MAD's relaxations left no such layer: two copies came within bonding distance (22 starts); one of the slab's atoms left its site (10 starts). DFT didn't try that count. So the last row is where the search ended, and a real layer may saturate before or after it.", "unevenness": "In rev-vdW-DF2 these counts lie above patches of a thinner and a denser layer: 4 (0.27 eV a cell), 6 (0.27 eV a cell), 9 (0.42 eV a cell), 11 (0.34 eV a cell). Either the copies gather into islands, or the denser layer rebuilds the face, or the cell or the search missed a lower arrangement.", "lower_structures": ["In rev-vdW-DF2, with 9 in the cell, a start in which one of the slab's atoms left its site ended 0.28 eV a cell lower, so that layer is at best metastable."], "whether_the_methods_agree_on_further_copies": {"margin_eV": 0.05, "on_each_member's_sign": {"agree": 4, "disagree": 0, "too_close_to_tell": 1}, "on_each_pair's_order": {"agree": 9, "disagree": 0, "too_close_to_tell": 1}}, "doubts": ["Some of these results are doubtful; see the notes after them."], "notes_on_the_results": {"doubts": ["With 10, 11, 12, 14, 16 in the cell, atoms of the slab move by up to 1.1 Å, which the listed structures don't show. So those energies include a lifting of atoms or a rebuilding of the face, which wasn't searched for itself. They can lie several eV a cell above the lowest, so no further copy's energy is listed between such a row and the next."]}, "run_times": ["a search for a fragment's layers with the learned potential PET-MAD (120 atoms): 6,863 s on 16 vCPUs (Intel Xeon).", "anneals by molecular dynamics, and relaxations with a learned potential, and not DFT, 10 runs (82 to 112 atoms): 91 to 130 s each on one shared H100.", "relaxations with a learned potential, and not DFT, 10 runs (82 to 112 atoms): 1 to 2 s each on one shared H100.", "rev-vdW-DF2 relaxation of a slab in our DFT code, 36 runs (80 to 112 atoms): 40 to 254 s each on 16 vCPUs (AMD EPYC, Intel Xeon).", "rev-vdW-DF2 single point on a slab in our DFT code, with a search for lower electronic states, 12 runs (80 to 112 atoms): 25 to 836 s each on 16 vCPUs (AMD EPYC, Intel Xeon).", "r²SCAN+rVV10 single point on a slab in our DFT code, with a search for lower electronic states, 11 runs (80 to 112 atoms): 110 to 454 s each on 16 vCPUs (AMD EPYC, Intel Xeon).", "optB88-vdW single point on a slab in our DFT code, with a search for lower electronic states, 11 runs (80 to 112 atoms): 46 to 147 s each on 16 vCPUs (AMD EPYC, Intel Xeon).", "RPBE single point on a slab in our DFT code, with a search for lower electronic states, 11 runs (80 to 112 atoms): 28 to 103 s each on 16 vCPUs (AMD EPYC, Intel Xeon).", "rev-vdW-DF2 force constants of an adsorbate by finite differences in our DFT code, 10 runs (82 to 112 atoms): 216 to 396 s each on 16 vCPUs (AMD EPYC, Intel Xeon)."]}